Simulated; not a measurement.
{"formula": "Co3Ru", "space_group": "P6_3/mmc", "property": "Bader charges", "method": {"name": "r²SCAN, with Bader's analysis of the density", "program": "our DFT code", "known_error": "In our tests on over 100 crystals, our DFT code's and VASP's mean charges of an element differed by 0.01 e in the median, and by about 0.3 e at most, in perchlorates, where our DFT code's match a calculation with all the electrons."}, "notes": ["A Bader charge is not an oxidation state: in a salt it's usually smaller, and in an alloy it also counts how the atoms share the space.", "Our own script averages the atoms' charges, and gives any maximum of the density on a bond between two like atoms of a non-metal or metalloid to those atoms.", "Electrons between the atoms, as in an electride, count as an atom's unless the density has a maximum there.", "The remaining notes are on the crystal's structure and ground state.", "r²SCAN puts the magnetic metals Cr, Fe and Co too low in energy beside many of their compounds, so one that has been made can seem unstable, most of all where that element is among its competing phases.", "r²SCAN can give a metal moments that are too large, or that the real one lacks, and can choose the wrong order."], "caution": "The crystal's structure or ground state is in some doubt; see the notes after the results.", "structure": {"cell": {"a": 5.088, "c": 4.15}, "sites": [["Co", "6h", 0.8371, 0.6742, 0.25], ["Ru", "2c", "1/3", "2/3", 0.25]], "relaxed_in": "r²SCAN", "starting_structure": "a calculated one from the Materials Project"}, "values": {"mean_charges_e": {"Co": 0.1, "Ru": -0.31}, "mean_basin_volumes_Å3": {"Co": 10.6, "Ru": 14.8}}, "ground_state": {"method": "r²SCAN", "program": "our DFT code", "energy_above_hull_meV_per_atom": 173, "magnetic_order": "ferromagnetic"}, "notes_on_the_results": {"notes": ["The remaining notes are on the crystal's structure and ground state.", "Another structure of this formula, one built by analogy with a form of RuIr₃, in space group I4/mmm, lies 34 meV per atom below the crystal.", "The ground state leaves out spin–orbit coupling, which is strong on Ru, and can change or remove the moments, and with them the order and any gap."]}, "run_times": {"this_property": ["Our DFT code, r²SCAN single point with Bader charges (8 atoms, 1,200 k-points, spin-polarised): 82 s on 4 vCPUs (AMD EPYC)."]}}